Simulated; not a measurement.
{"formula": "BaWO4", "space_group": "P2_1/c", "property": "point defect", "of": {"defect": "interstitial W"}, "method": {"name": "HSE06 supercell at one k-point, with the atoms held where r²SCAN left them after a search in PBEsol, and corrected for its size", "program": "VASP 6.6.1, with our DFT code for the band gap and the permittivities, and pydefect 0.10.1 for the correction", "known_error": "This sort of defect wasn't checked systematically, but donors' levels deeper than 0.1 eV were 0.3 eV from measured ones on average, and anion vacancies' 0.5 eV."}, "notes": ["Charges from +6 to −2 were calculated, in a supercell of 96 atoms whose images lie 10.4 Å apart. There, at one mean-value k-point, away from Γ, VASP relaxed 27 defect structures with PBEsol, and then, with r²SCAN, the best at each charge that the defect held. A relaxation stops, often at its first step in the second functional, once it is predicted to gain under 4 meV more in the first or 8 meV in the second, and that gain is counted. One that runs out of steps may have up to 50 meV left. The size correction (after Kumagai and Oba) uses a static permittivity of 13.5 to 18.4 by axis.", "Each charge's spin was chosen at a k-point that splits degenerate levels, and in PBEsol unless another came close there, so a higher one may be the true one. Only its likeliest places were calculated, so a lower one may have been missed. Only the nearest neighbours are listed, so longer bonds may be left out.", "The remaining notes are on the crystal's structure and ground state.", "A real form can lie above another if it is made at high pressure or temperature. DFT can also misrank two forms, as r²SCAN puts rutile above anatase, and hcp Co above bcc.", "In a wide-gap oxide of Ti, V, Nb, Ta, Mo or W, the gap in r²SCAN is typically 0 to 15% below the measured edge of absorption, by our tests."], "caution": "Some of these results are doubtful; see the notes after them.", "values": {"host_band_gap_eV": 5.13, "stable_charges": null, "transition_levels": [{"charges": "+6/+5", "above_valence_band_eV": 2.32, "below_conduction_band_eV": 2.82}, {"charges": "+5/+1", "above_valence_band_eV": null, "below_conduction_band_eV": null}, {"charges": "+1/0", "above_valence_band_eV": 4.07, "below_conduction_band_eV": 1.07}, {"charges": "0/-1", "above_valence_band_eV": 4.58, "below_conduction_band_eV": 0.55}]}, "structure": {"cell": {"a": 7.513, "b": 7.168, "c": 14.758, "beta": 116.23}, "sites": [["Ba", "4e", -0.0002, 0.1539, 0.1574], ["Ba", "4e", 0.4969, 0.5633, 0.8536], ["W", "4e", 0.0112, 0.1563, 0.4186], ["W", "4e", 0.4269, 0.5546, 0.5838], ["O", "4e", 0.1237, 0.0736, 0.5746], ["O", "4e", 0.1437, 0.7515, 0.7056], ["O", "4e", 0.1606, 0.1358, 0.974], ["O", "4e", 0.1779, 0.0232, 0.3875], ["O", "4e", 0.2235, 0.7264, 0.5465], ["O", "4e", 0.3797, 0.0856, 0.1718], ["O", "4e", 0.374, 0.1885, 0.83], ["O", "4e", 0.4223, 0.635, 0.4464]], "relaxed_in": "r²SCAN", "starting_structure": "a calculated one from the Materials Project"}, "ground_state": {"method": "r²SCAN", "program": "our DFT code", "energy_above_hull_meV_per_atom": 35, "magnetic_order": "none"}, "notes_on_the_results": {"notes": ["VASP then ran HSE06 on nine of the defect's structures and on the perfect cell, with the atoms held. Those are the states that were stable in r²SCAN or might become so, with any other spin that lay lowest in PBEsol but that neither of the two could hold, and the hybrid hasn't tested any other charge. The valence-band top is the perfect cell's highest level, moved by r²SCAN's step from its k-point to the true top, and the gap of 5.1 eV is HSE06's by our DFT code. These values leave out spin–orbit coupling, which narrows the ground state's gap by 0.06 eV.", "The study in r²SCAN has these doubts. The closed shell at a charge of +4 came out unstable beside a stable open one, from whose structure it wasn't started. So a lower form or spin of it may have been missed, and its energy and levels aren't settled. The hybrid ran only on its structures, so a level beside a charge of +4 isn't settled here either.", "As the Fermi level rises through the gap, the defect's charge seems to go from +6 to +5, then +1, then 0, then −1. (+6/+5) lies 2.32 eV above the valence-band top and 2.82 eV below the conduction-band bottom. (+5/+1) isn't settled, and came out 3.20 eV above the valence-band top and 1.94 eV below the conduction-band bottom. It takes more than one electron at once (negative U), and there the charge +4 lies 0.41 eV higher, +3 lies 0.08 eV higher and +2 lies 0.06 eV higher. (+1/0) lies 4.07 eV above the valence-band top and 1.07 eV below the conduction-band bottom. (0/−1) lies 4.58 eV above the valence-band top and 0.55 eV below the conduction-band bottom.", "Counting from the valence-band top, the study from r²SCAN's energies, in the same gap, has (+6/+5) at 2.41 eV; (+5/+3) at 3.23 eV; (+3/+2) at 3.23 eV; (+2/+1) at 3.32 eV; (+1/0) at 4.15 eV; (0/−1) at 4.58 eV. Not all of that study's levels are settled.", "At a charge of +5, with one unpaired electron and 77% of the atoms' spin on one W, it has 5 O at 1.80 to 2.01 Å, and one Ba atom has moved 1.7 Å away from it. At a charge of +6, it has 5 O at 1.78 to 1.95 Å, and one Ba atom has moved 1.7 Å away from it. At a charge of +1, with one unpaired electron and 73% of the atoms' spin on two W, it has 5 O at 1.94 to 2.09 Å, and one O atom has moved 2.6 Å towards it. At a charge of 0, with two unpaired electrons and 73% of the atoms' spin on three W, it has 5 O at 1.96 to 2.10 Å, and one O atom has moved 2.6 Å towards it. At a charge of −1, with one unpaired electron and 71% of the atoms' spin on one W, it has 5 O at 1.98 to 2.11 Å, and one O atom has moved 2.6 Å towards it.", "At a charge of 0, HSE06 leaves a force of 0.9 eV/Å, net of any in the perfect cell, on an atom, so that state might gain up to some tenths of an eV by relaxing.", "Where W has a partly filled d or f shell, its levels are less sure, since its structures and spins come from semilocal functionals, and a hybrid too can misplace such a shell. At a charge of +6 the correction for the cell's size is 3.2 eV. It takes the charge as a point, and hasn't been tested here at so high a charge, so what rests on that state is less sure than usual.", "In r²SCAN another spin lay about as low at a charge of +2. The hybrid may not have been run with that spin, so such a charge may be more stable than it seems here.", "In the study in r²SCAN, the last electron at a charge of −1 is bound hardly more deeply, if at all, than one that traps itself in the perfect crystal, which gains 0.61 eV with its self-interaction avoided. So it may belong or pass to the host, and that charge may not be stable. In such a compound of W, HSE06's gap may be too wide as well as too narrow, and the levels' depths err with it.", "The remaining notes are on the crystal's structure and ground state.", "The crystal lies 35 meV per atom above another structure of this formula, one from the Materials Project in space group I4_1/a."]}, "run_times": {"this_property": ["Our DFT code, r²SCAN single point (48 atoms, 18 k-points): 12 s on 16 vCPUs (AMD EPYC).", "Our DFT code, HSE06 single point with band energies (48 atoms, 8 k-points, bands at 1 k-point): 2.3 min on 32 vCPUs (AMD EPYC).", "Our DFT code, r²SCAN single point with band energies (48 atoms, 32 k-points, bands at 4 k-points): 16 s on 16 vCPUs (AMD EPYC).", "Our DFT code, r²SCAN DFPT Γ-point phonons, permittivity and Born charges with their ground state (48 atoms, 18 k-points, further k-points of its own for the field's response): 4.6 min on 16 vCPUs (AMD EPYC).", "pydefect, finite-size charge corrections, 39 runs: 2 to 5 s each on 4 vCPUs, summing to 1.8 min.", "Its runs, timed or not, include those on the perfect crystal, and the semilocal search for the defect's structures."]}}